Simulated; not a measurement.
{"formula": "LiSrScF6", "space_group": "P-31c", "property": "electric field gradients and quadrupole couplings", "method": {"name": "r²SCAN", "program": "dft", "known_error": "In our tests on 74 crystals, 83 quadrupole couplings of various elements lay typically 10% from the measured ones, and within 25% four times in five, though small ones can be far off."}, "notes": ["The gradients are for atoms at rest. Vzz is the tensor's principal value of largest size. A coupling is the size of eQVzz/h, for the isotope's tabulated quadrupole moment Q (Stone, IAEA, INDC(NDS)-0833, 2021).", "The remaining notes are on the crystal's structure and ground state.", "The gap of a halide in r²SCAN is typically 25 to 35% too narrow, by our tests."], "structure": {"cell": {"a": 5.274, "c": 10.509}, "sites": [["Li", "2c", "1/3", "2/3", 0.25], ["Sr", "2b", 0, 0, 0], ["Sc", "2d", "2/3", "1/3", 0.25], ["F", "12i", 0.0024, 0.3653, 0.6432]], "relaxed_in": "r²SCAN", "starting_structure": "a calculated one from the Alexandria database"}, "values": {"sites": {"Li": {"Vzz_1e21_V_per_m2": -0.045, "asymmetry": 0.0, "isotope": "7Li", "quadrupole_coupling_size_MHz": 0.044, "highest_NQR_line_MHz": 0.022}, "Sr": {"Vzz_1e21_V_per_m2": -2.86, "asymmetry": 0.0, "isotope": "87Sr", "quadrupole_coupling_size_MHz": 21.1, "highest_NQR_line_MHz": 3.52}, "Sc": {"Vzz_1e21_V_per_m2": 0.87, "asymmetry": 0.0, "Vzz_axis": "along c", "isotope": "45Sc", "quadrupole_coupling_size_MHz": 4.63, "highest_NQR_line_MHz": 0.991}, "F": {"Vzz_1e21_V_per_m2": 2.08, "asymmetry": 0.77}}}, "ground_state": {"method": "r²SCAN", "program": "dft", "energy_above_hull_meV_per_atom": 28, "magnetic_order": "none"}, "run_times": {"this_property": ["r²SCAN single point with electric field gradients (18 atoms, 196 k-points): 17 s on 4 vCPUs (Intel Xeon)."]}}